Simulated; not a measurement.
{"formula": "Sr2LaGe6", "space_group": "P6/mmm", "property": "electric field gradients and quadrupole couplings", "method": {"name": "r²SCAN", "program": "dft", "known_error": "In our tests on 74 crystals, 83 quadrupole couplings of various elements lay typically 10% from the measured ones, and within 25% four times in five, though small ones can be far off."}, "notes": ["The gradients are for atoms at rest. Vzz is the tensor's principal value of largest size. A coupling is the size of eQVzz/h, for the isotope's tabulated quadrupole moment Q (Stone, IAEA, INDC(NDS)-0833, 2021)."], "caution": "Some of these results are doubtful; see the notes after them.", "structure": {"cell": {"a": 7.679, "c": 4.422}, "sites": [["Sr", "2c", "1/3", "2/3", 0], ["La", "1a", 0, 0, 0], ["Ge", "6k", 0.3303, 0, 0.5]], "relaxed_in": "r²SCAN", "starting_structure": "a calculated one from the Alexandria database"}, "values": {"sites": {"Sr": {"Vzz_1e21_V_per_m2": -0.22, "asymmetry": 0.0, "isotope": "87Sr", "quadrupole_coupling_size_MHz": 1.59, "highest_NQR_line_MHz": 0.265}, "La": {"Vzz_1e21_V_per_m2": -0.84, "asymmetry": 0.0, "Vzz_axis": "along c", "isotope": "139La", "quadrupole_coupling_size_MHz": 4.21, "highest_NQR_line_MHz": 0.902}, "Ge": {"Vzz_1e21_V_per_m2": -7.98, "asymmetry": 0.03, "isotope": "73Ge", "quadrupole_coupling_size_MHz": 37.8, "highest_NQR_line_MHz": 6.31}}}, "ground_state": {"method": "r²SCAN", "program": "dft", "energy_above_hull_meV_per_atom": 79, "magnetic_order": "none"}, "notes_on_the_results": {"notes": ["At Sr and Ge, a coarser mesh of k-points may change the gradient by up to a quarter, or by 0.04 × 10²¹ V/m² where it is small."]}, "run_times": {"this_property": ["r²SCAN single point with electric field gradients (9 atoms, 2,299 k-points): 12 s on 16 vCPUs (AMD EPYC).", "r²SCAN single point with electric field gradients (9 atoms, 1,215 k-points): 28 s on 4 vCPUs (AMD EPYC).", "Together these used 5.1 vCPU-minutes."]}}